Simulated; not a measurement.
{"formula": "Ca2AgAu", "space_group": "P2_1/m", "property": "Mössbauer parameters", "of": {"nucleus": "197Au"}, "method": {"name": "r²SCAN", "program": "dft", "known_error": "Those of linear gold(I) were 11 to 38% too small, and those of square-planar gold(III) up to 1.9 mm/s off, most of all where the measured one is near zero."}, "notes": ["Spin–orbit coupling is left out, which can move the gradients at and beside Au. In our tests it moved some heavy elements' by next to nothing, and Bi's in Bi₂Se₃ by over half.", "The line was fitted to shifts from −1.47 to +2.45 mm/s, so one outside that range may be further off."], "values": {"sites": {"Au": {"isomer_shift_mm_per_s": null, "quadrupole_splitting_mm_per_s": 1.46, "Vzz_1e21_V_per_m2": 13.4, "asymmetry": 0.44, "Vzz_axis": "along c"}}}, "structure": {"cell": {"a": 5.936, "b": 4.611, "c": 8.036, "beta": 109.86}, "sites": [["Ca", "2e", 0.2123, 0.25, 0.4324], ["Ca", "2e", 0.2255, 0.25, 0.9269], ["Ag", "2e", 0.6588, 0.25, 0.7868], ["Au", "2e", 0.6482, 0.25, 0.2897]], "relaxed_in": "r²SCAN", "starting_structure": "a calculated one from the Alexandria database"}, "ground_state": {"method": "r²SCAN", "program": "dft", "energy_above_hull_meV_per_atom": 0, "magnetic_order": "none"}, "notes_on_the_results": {"notes": ["The parameters are for atoms at rest. Velocities are for the γ ray of 77.3 keV. The splitting has the sign of eQVzz, for the ground level's tabulated quadrupole moment Q of +547 mb (Stone, IAEA, INDC(NDS)-0833, 2021).", "At Au the isomer shift comes out as +6.51 mm/s.", "By Löwdin's projections in the DFT code, Au's d orbitals hold 9.72 electrons, and dxy + dx²−y² − (dxz + dyz)/2 − dz² is −0.01, with z along the axis of Vzz. These counts move charge from anions to cations, so they compare only between sites with like neighbours, and to about 0.03 electron. A positive imbalance makes Vzz more positive, but uneven p orbitals, which aren't counted, often outweigh it.", "The isomer shift is against a source in Pt, from the density at the nucleus by a straight line that is fitted to the measured shifts of 12 sites. It misses those by nearly a fifth of their range, so the shift isn't given as a value."]}, "run_times": {"this_property": ["r²SCAN single point with electric field gradients (8 atoms, 1,944 k-points): 1.7 min on 16 vCPUs (Intel Xeon).", "r²SCAN single point with electric field gradients on a coarser k-mesh as a check (8 atoms, 882 k-points): 73 s on 4 vCPUs (Intel Xeon).", "r²SCAN single point (8 atoms, 486 k-points): 16 s on 16 vCPUs (AMD EPYC).", "Together these used 36 vCPU-minutes."]}}